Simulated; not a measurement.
{"formula": "BaZrGe3O9", "space_group": "P-6c2", "property": "Bader charges", "method": {"name": "r²SCAN, with Bader's analysis of the density", "program": "our DFT code", "known_error": "In our tests on over 100 crystals, our DFT code's and VASP's mean charges of an element differed by 0.01 e in the median, and by about 0.3 e at most, in perchlorates, where our DFT code's match a calculation with all the electrons."}, "notes": ["A Bader charge is not an oxidation state: in a salt it's usually smaller, and in an alloy it also counts how the atoms share the space.", "Our own script averages the atoms' charges, and gives any maximum of the density on a bond between two like atoms of a non-metal or metalloid to those atoms.", "The remaining notes are on the crystal's structure and ground state.", "The gap in r²SCAN is typically 20 to 30% too narrow, by our tests."], "values": {"mean_charges_e": {"Ba": 1.72, "Zr": 2.76, "Ge": 2.5, "O": -1.33}, "mean_basin_volumes_Å3": {"Ba": 27.5, "Zr": 10.0, "Ge": 8.0, "O": 16.8}}, "structure": {"cell": {"a": 6.947, "c": 10.492}, "sites": [["Ba", "2a", 0, 0, 0], ["Zr", "2c", "1/3", "2/3", 0], ["Ge", "6k", 0.4386, 0.0428, 0.25], ["O", "6k", 0.4021, 0.2772, 0.25], ["O", "12l", 0.0979, 0.4059, 0.1118]], "relaxed_in": "r²SCAN", "starting_structure": "a calculated one from the Open Quantum Materials Database"}, "ground_state": {"method": "r²SCAN", "program": "our DFT code", "energy_above_hull_meV_per_atom": 12, "magnetic_order": "none"}, "notes_on_the_results": {"notes": ["The basins leave out 3% of the cell, where the density is under 0.001 electrons per bohr³."]}, "run_times": {"this_property": ["Our DFT code, r²SCAN single point with Bader charges (28 atoms, 108 k-points): 38 s on 4 vCPUs (AMD EPYC)."]}}